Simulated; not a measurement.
{"material": "amorphous Be₀.₉P₀.₁O₁.₁₅ on 4H-SiC", "family": "amorphous insulators on GaN and silicon carbide", "design": {"channel": "4H-SiC", "host": "Be", "guest": "P", "share": 0.1, "nitrogen": 0}, "what": "one periodic stack of amorphous Be₀.₉P₀.₁O₁.₁₅ and 4H-SiC(0001), with two interfaces", "formula": "Be56C120H24O83P6Si120", "method": "Quenched from the melt with the learned potential PET-MAD, and partly relaxed in r²SCAN with the channel's inner planes held. The barriers use this stack's line-up, HSE06 edges for the channel, and dielectric-dependent PBE0 edges for the vibrating glass. The channel is two mirrored halves, whose backs are capped with hydrogen and face each other across a gap.", "check_against_measurements": {"summary": "Barriers for holes were compared with 18 photoemission values from three groups, mostly of simple oxides on GaN. A change of insulator within one group's values was 0.63 eV off, against 1.03 eV for predicting no change, but among the metal oxides alone it was hardly better than predicting no change. Barriers for electrons failed the same check (1.6 eV off, no better than no change), and oxynitrides, the interface's own dipole and the other properties are unchecked.", "properties": {"barrier for holes": {"bar": "missed, with an error in a change of 0.63 eV, where 0.5 was allowed and predicting no change gives 1.03", "least_change_taken_as_resolved": "0.65 eV"}}, "failed": {"barrier for electrons": "an error in a change of 1.63 eV, against a bar of 0.50 and 1.60 for predicting no change"}}, "known_limit": "Against 12 measured cases on GaN and SiC, ten of this method's conduction edges were within about 0.8 eV, as often high as low. MgO's was about 3 eV too low, and that of an oxide of Al and Ti 1.5 eV too high. So a change in the barrier for electrons between insulators was no better than predicting none.", "caveats": ["By our own rule, a cell is partly crystallised if its cations' strongest Bragg peak is over half a perfect crystal's. Glassy ones have 0.15 to 0.4 of it, and some lie between.", "The hybrid's gaps of these glasses can miss those of real films by about 2 eV either way. Silica's is 9.9 eV against a measured 8.9 (Afanas'ev and Stesmans, 2000), and MgO's barriers on GaN are 2.3 eV for holes and 0.1 for electrons, against a measured 1.2 and 2.8 (Supardan and colleagues, 2019)."], "quench_ps": 14.4, "partly_crystallised": false, "strongest_bragg_peak_of_the_cations": 0.234, "barriers_ev": {"electrons": 2.389, "holes": 3.115}, "r2scan_gap_at_one_k_point_ev": 2.437, "largest_force_left_ev_angstrom": 0.093, "structure_from_learned_potential": {"lattice_angstrom": [[9.228, 5.328, 0.0], [-9.228, 5.328, 0.0], [0.0, 0.0, 43.984]], "sites_fractional": [["Si", 0.0039, 0.5035, 0.625], ["Si", 0.1625, 0.834, 0.6247], ["Si", 0.0003, 0.0084, 0.6218], ["Si", 0.1664, 0.3384, 0.6236], ["Si", 0.3368, 0.6729, 0.623], ["Si", 0.3289, 0.1665, 0.6227], ["Si", 0.4917, 0.4956, 0.6235], ["Si", 0.6697, 0.8406, 0.6211], ["Si", 0.5044, 0.0069, 0.6256], ["Si", 0.664, 0.3355, 0.6222], ["Si", 0.8279, 0.6722, 0.6233], ["Si", 0.8361, 0.1769, 0.6229], ["C", 0.1672, 0.6708, 0.6095], ["C", 0.333, 0.0006, 0.6106], ["C", 0.1681, 0.1725, 0.6082], ["C", 0.3323, 0.5028, 0.6088], ["C", 0.5033, 0.8412, 0.6091], ["C", 0.4968, 0.3332, 0.6084], ["C", 0.6609, 0.6667, 0.6091], ["C", 0.8337, 0.0072, 0.6079], ["C", 0.6665, 0.1707, 0.6086], ["C", 0.8339, 0.5058, 0.6108], ["C", 0.9968, 0.8362, 0.6094], ["C", 0.0024, 0.3383, 0.6082], ["Si", 0.1665, 0.6671, 0.5665], ["Si", 0.3336, 0.9998, 0.5667], ["Si", 0.1672, 0.1681, 0.5656], ["Si", 0.3329, 0.5002, 0.566], ["Si", 0.5006, 0.8353, 0.566], ["Si", 0.499, 0.3328, 0.5657], ["Si", 0.6653, 0.6662, 0.5658], ["Si", 0.8333, 0.0017, 0.5655], ["Si", 0.6663, 0.1668, 0.5659], ["Si", 0.834, 0.5014, 0.5666], ["Si", 0.9993, 0.8332, 0.5661], ["Si", 0.0007, 0.3343, 0.5659], ["C", 0.1667, 0.5, 0.5516], ["C", 0.3333, 0.8333, 0.5516], ["C", 0.1667, 1.0, 0.5516], ["C", 0.3333, 0.3333, 0.5516], ["C", 0.5, 0.6667, 0.5516], ["C", 0.5, 0.1667, 0.5516], ["C", 0.6667, 0.5, 0.5516], ["C", 0.8333, 0.8333, 0.5516], ["C", 0.6667, 1.0, 0.5516], ["C", 0.8333, 0.3333, 0.5516], ["C", 0.0, 0.6667, 0.5516], ["C", 0.0, 0.1667, 0.5516], ["Si", 0.1667, 0.5, 0.5086], ["Si", 0.3333, 0.8333, 0.5086], ["Si", 0.1667, 1.0, 0.5086], ["Si", 0.3333, 0.3333, 0.5086], ["Si", 0.5, 0.6667, 0.5086], ["Si", 0.5, 0.1667, 0.5086], ["Si", 0.6667, 0.5, 0.5086], ["Si", 0.8333, 0.8333, 0.5086], ["Si", 0.6667, 1.0, 0.5086], ["Si", 0.8333, 0.3333, 0.5086], ["Si", 0.0, 0.6667, 0.5086], ["Si", 0.0, 0.1667, 0.5086], ["C", 0.1667, 0.6667, 0.4942], ["C", 0.3333, 0.0, 0.4942], ["C", 0.1667, 0.1667, 0.4942], ["C", 0.3333, 0.5, 0.4942], ["C", 0.5, 0.8333, 0.4942], ["C", 0.5, 0.3333, 0.4942], ["C", 0.6667, 0.6667, 0.4942], ["C", 0.8333, 0.0, 0.4942], ["C", 0.6667, 0.1667, 0.4942], ["C", 0.8333, 0.5, 0.4942], ["C", 0.0, 0.8333, 0.4942], ["C", 0.0, 0.3333, 0.4942], ["Si", 0.1667, 0.6667, 0.4513], ["Si", 0.3333, 0.0, 0.4513], ["Si", 0.1667, 0.1667, 0.4513], ["Si", 0.3333, 0.5, 0.4513], ["Si", 0.5, 0.8333, 0.4513], ["Si", 0.5, 0.3333, 0.4513], ["Si", 0.6667, 0.6667, 0.4513], ["Si", 0.8333, 0.0, 0.4513], ["Si", 0.6667, 0.1667, 0.4513], ["Si", 0.8333, 0.5, 0.4513], ["Si", 0.0, 0.8333, 0.4513], ["Si", 0.0, 0.3333, 0.4513], ["C", 1.0, 0.5, 0.4371], ["C", 0.1667, 0.8333, 0.4371], ["C", 0.0, 0.0, 0.4371], ["C", 0.1667, 0.3333, 0.4371], ["C", 0.3333, 0.6667, 0.4371], ["C", 0.3333, 0.1667, 0.4371], ["C", 0.5, 0.5, 0.4371], ["C", 0.6667, 0.8333, 0.4371], ["C", 0.5, 1.0, 0.4371], ["C", 0.6667, 0.3333, 0.4371], ["C", 0.8333, 0.6667, 0.4371], ["C", 0.8333, 0.1667, 0.4371], ["Si", 1.0, 0.5, 0.3941], ["Si", 0.1667, 0.8333, 0.3941], ["Si", 0.0, 0.0, 0.3941], ["Si", 0.1667, 0.3333, 0.3941], ["Si", 0.3333, 0.6667, 0.3941], ["Si", 0.3333, 0.1667, 0.3941], ["Si", 0.5, 0.5, 0.3941], ["Si", 0.6667, 0.8333, 0.3941], ["Si", 0.5, 1.0, 0.3941], ["Si", 0.6667, 0.3333, 0.3941], ["Si", 0.8333, 0.6667, 0.3941], ["Si", 0.8333, 0.1667, 0.3941], ["C", 0.1667, 0.6667, 0.3797], ["C", 0.3333, 0.0, 0.3797], ["C", 0.1667, 0.1667, 0.3797], ["C", 0.3333, 0.5, 0.3797], ["C", 0.5, 0.8333, 0.3797], ["C", 0.5, 0.3333, 0.3797], ["C", 0.6667, 0.6667, 0.3797], ["C", 0.8333, 0.0, 0.3797], ["C", 0.6667, 0.1667, 0.3797], ["C", 0.8333, 0.5, 0.3797], ["C", 0.0, 0.8333, 0.3797], ["C", 0.0, 0.3333, 0.3797], ["H", 0.1667, 0.6667, 0.3554], ["H", 0.3333, 0.0, 0.3554], ["H", 0.1667, 0.1667, 0.3554], ["H", 0.3333, 0.5, 0.3554], ["H", 0.5, 0.8333, 0.3554], ["H", 0.5, 0.3333, 0.3554], ["H", 0.6667, 0.6667, 0.3554], ["H", 0.8333, 0.0, 0.3554], ["H", 0.6667, 0.1667, 0.3554], ["H", 0.8333, 0.5, 0.3554], ["H", 0.0, 0.8333, 0.3554], ["H", 0.0, 0.3333, 0.3554], ["Si", 0.9951, 0.4955, 0.998], ["Si", 0.1752, 0.8326, 0.9984], ["Si", 0.0076, 0.0058, 0.0011], ["Si", 0.1663, 0.3407, 0.001], ["Si", 0.3379, 0.6673, 0.0014], ["Si", 0.3321, 0.1694, 0.0015], ["Si", 0.4945, 0.4987, 0.0007], ["Si", 0.6787, 0.836, 0.9998], ["Si", 0.5048, 0.9995, 0.0013], ["Si", 0.6629, 0.3268, 0.9997], ["Si", 0.8344, 0.6644, 0.9993], ["Si", 0.8384, 0.1659, 0.0008], ["C", 0.166, 0.6633, 0.0133], ["C", 0.3365, 0.0019, 0.0139], ["C", 0.1685, 0.1722, 0.0154], ["C", 0.3334, 0.5016, 0.016], ["C", 0.5067, 0.8341, 0.0142], ["C", 0.5006, 0.3344, 0.0144], ["C", 0.667, 0.6648, 0.0135], ["C", 0.8387, 0.0011, 0.0153], ["C", 0.6701, 0.1654, 0.0146], ["C", 0.8312, 0.4974, 0.0132], ["C", 0.0049, 0.8339, 0.0124], ["C", 0.9987, 0.3347, 0.0149], ["Si", 0.1658, 0.6656, 0.0567], ["Si", 0.3335, 0.0001, 0.0572], ["Si", 0.1667, 0.1678, 0.0578], ["Si", 0.3331, 0.5002, 0.0581], ["Si", 0.5016, 0.8335, 0.0574], ["Si", 0.5003, 0.3337, 0.0574], ["Si", 0.6666, 0.6663, 0.057], ["Si", 0.8341, 0.0002, 0.0577], ["Si", 0.6674, 0.1666, 0.0575], ["Si", 0.833, 0.4994, 0.0568], ["Si", 0.0012, 0.8332, 0.0566], ["Si", 0.9997, 0.334, 0.0575], ["C", 0.1667, 0.5, 0.0714], ["C", 0.3333, 0.8333, 0.0714], ["C", 0.1667, 1.0, 0.0714], ["C", 0.3333, 0.3333, 0.0714], ["C", 0.5, 0.6667, 0.0714], ["C", 0.5, 0.1667, 0.0714], ["C", 0.6667, 0.5, 0.0714], ["C", 0.8333, 0.8333, 0.0714], ["C", 0.6667, 1.0, 0.0714], ["C", 0.8333, 0.3333, 0.0714], ["C", 0.0, 0.6667, 0.0714], ["C", 0.0, 0.1667, 0.0714], ["Si", 0.1667, 0.5, 0.1145], ["Si", 0.3333, 0.8333, 0.1145], ["Si", 0.1667, 1.0, 0.1145], ["Si", 0.3333, 0.3333, 0.1145], ["Si", 0.5, 0.6667, 0.1145], ["Si", 0.5, 0.1667, 0.1145], ["Si", 0.6667, 0.5, 0.1145], ["Si", 0.8333, 0.8333, 0.1145], ["Si", 0.6667, 1.0, 0.1145], ["Si", 0.8333, 0.3333, 0.1145], ["Si", 0.0, 0.6667, 0.1145], ["Si", 0.0, 0.1667, 0.1145], ["C", 0.1667, 0.6667, 0.1288], ["C", 0.3333, 0.0, 0.1288], ["C", 0.1667, 0.1667, 0.1288], ["C", 0.3333, 0.5, 0.1288], ["C", 0.5, 0.8333, 0.1288], ["C", 0.5, 0.3333, 0.1288], ["C", 0.6667, 0.6667, 0.1288], ["C", 0.8333, 0.0, 0.1288], ["C", 0.6667, 0.1667, 0.1288], ["C", 0.8333, 0.5, 0.1288], ["C", 0.0, 0.8333, 0.1288], ["C", 0.0, 0.3333, 0.1288], ["Si", 0.1667, 0.6667, 0.1717], ["Si", 0.3333, 0.0, 0.1717], ["Si", 0.1667, 0.1667, 0.1717], ["Si", 0.3333, 0.5, 0.1717], ["Si", 0.5, 0.8333, 0.1717], ["Si", 0.5, 0.3333, 0.1717], ["Si", 0.6667, 0.6667, 0.1717], ["Si", 0.8333, 0.0, 0.1717], ["Si", 0.6667, 0.1667, 0.1717], ["Si", 0.8333, 0.5, 0.1717], ["Si", 0.0, 0.8333, 0.1717], ["Si", 0.0, 0.3333, 0.1717], ["C", 1.0, 0.5, 0.1859], ["C", 0.1667, 0.8333, 0.1859], ["C", 0.0, 0.0, 0.1859], ["C", 0.1667, 0.3333, 0.1859], ["C", 0.3333, 0.6667, 0.1859], ["C", 0.3333, 0.1667, 0.1859], ["C", 0.5, 0.5, 0.1859], ["C", 0.6667, 0.8333, 0.1859], ["C", 0.5, 1.0, 0.1859], ["C", 0.6667, 0.3333, 0.1859], ["C", 0.8333, 0.6667, 0.1859], ["C", 0.8333, 0.1667, 0.1859], ["Si", 1.0, 0.5, 0.229], ["Si", 0.1667, 0.8333, 0.229], ["Si", 0.0, 0.0, 0.229], ["Si", 0.1667, 0.3333, 0.229], ["Si", 0.3333, 0.6667, 0.229], ["Si", 0.3333, 0.1667, 0.229], ["Si", 0.5, 0.5, 0.229], ["Si", 0.6667, 0.8333, 0.229], ["Si", 0.5, 1.0, 0.229], ["Si", 0.6667, 0.3333, 0.229], ["Si", 0.8333, 0.6667, 0.229], ["Si", 0.8333, 0.1667, 0.229], ["C", 0.1667, 0.6667, 0.2433], ["C", 0.3333, 0.0, 0.2433], ["C", 0.1667, 0.1667, 0.2433], ["C", 0.3333, 0.5, 0.2433], ["C", 0.5, 0.8333, 0.2433], ["C", 0.5, 0.3333, 0.2433], ["C", 0.6667, 0.6667, 0.2433], ["C", 0.8333, 0.0, 0.2433], ["C", 0.6667, 0.1667, 0.2433], ["C", 0.8333, 0.5, 0.2433], ["C", 0.0, 0.8333, 0.2433], ["C", 0.0, 0.3333, 0.2433], ["H", 0.1667, 0.6667, 0.2676], ["H", 0.3333, 0.0, 0.2676], ["H", 0.1667, 0.1667, 0.2676], ["H", 0.3333, 0.5, 0.2676], ["H", 0.5, 0.8333, 0.2676], ["H", 0.5, 0.3333, 0.2676], ["H", 0.6667, 0.6667, 0.2676], ["H", 0.8333, 0.0, 0.2676], ["H", 0.6667, 0.1667, 0.2676], ["H", 0.8333, 0.5, 0.2676], ["H", 0.0, 0.8333, 0.2676], ["H", 0.0, 0.3333, 0.2676], ["Be", 0.3806, 0.8308, 0.9495], ["O", 0.3127, 0.1617, 0.6607], ["O", 0.4825, 0.1478, 0.8006], ["Be", 0.9818, 0.3289, 0.9472], ["O", 0.3602, 0.6857, 0.6586], ["Be", 0.9095, 0.7931, 0.7319], ["O", 0.768, 0.8579, 0.8611], ["O", 0.8694, 0.8679, 0.7026], ["O", 0.1819, 0.3732, 0.8177], ["O", 0.0466, 0.766, 0.7208], ["Be", 0.6368, 0.6692, 0.7376], ["Be", 0.3803, 0.9779, 0.7865], ["Be", 0.1534, 0.4642, 0.7292], ["O", 0.4459, 0.2753, 0.7594], ["O", 0.0931, 0.7318, 0.853], ["O", 0.1637, 0.3465, 0.6614], ["O", 0.2891, 0.5275, 0.7072], ["O", 0.3338, 0.814, 0.9164], ["Be", 0.4427, 0.963, 0.6969], ["O", 0.6117, 0.6803, 0.7014], ["Be", 0.9053, 0.5741, 0.9348], ["O", 0.956, 0.6319, 0.7853], ["O", 0.5149, 0.4099, 0.8098], ["O", 0.7273, 0.8505, 0.9631], ["O", 0.8394, 0.2062, 0.6596], ["O", 0.6967, 0.3732, 0.7833], ["O", 0.4597, 0.9128, 0.8044], ["Be", 0.3824, 0.5703, 0.7655], ["O", 0.0015, 0.0268, 0.6575], ["O", 0.831, 0.6605, 0.9619], ["Be", 0.3142, 0.6641, 0.6905], ["Be", 0.0099, 0.617, 0.7349], ["O", 0.8455, 0.999, 0.7936], ["P", 0.3025, 0.147, 0.696], ["Be", 0.6361, 0.7067, 0.8777], ["O", 0.8805, 0.0058, 0.9142], ["Be", 0.8973, 0.8608, 0.8467], ["O", 0.5459, 0.9513, 0.721], ["O", 0.2121, 0.833, 0.9623], ["Be", 0.0127, 0.3531, 0.6753], ["O", 0.1328, 0.6042, 0.7488], ["Be", 0.1679, 0.1295, 0.9457], ["O", 0.3758, 0.4742, 0.8568], ["O", 0.667, 0.8195, 0.7523], ["O", 0.4173, 0.2586, 0.8621], ["Be", 0.1588, 0.3263, 0.9143], ["Be", 0.1323, 0.8933, 0.7474], ["O", 0.6205, 0.1843, 0.9141], ["Be", 0.5418, 0.8397, 0.743], ["O", 0.8612, 0.4745, 0.735], ["Be", 0.3063, 0.4197, 0.6844], ["O", 0.7965, 0.6787, 0.6625], ["P", 0.3744, 0.0968, 0.8623], ["Be", 0.6348, 0.1301, 0.8839], ["O", 0.6322, 0.5583, 0.8684], ["Be", 0.8811, 0.1409, 0.9006], ["O", 0.5433, 0.789, 0.885], ["O", 0.7369, 0.1166, 0.7603], ["Be", 0.4939, 0.4309, 0.8532], ["O", 0.0204, 0.0309, 0.9636], ["P", 0.1283, 0.3031, 0.7875], ["Be", 0.5582, 0.063, 0.8204], ["O", 0.7707, 0.4819, 0.9147], ["Be", 0.6808, 0.9263, 0.8738], ["O", 0.292, 0.7905, 0.7053], ["Be", 0.7407, 0.5084, 0.7238], ["Be", 0.8294, 0.499, 0.7703], ["O", 0.6499, 0.3269, 0.6596], ["Be", 0.8653, 0.3439, 0.7185], ["Be", 0.7114, 0.5659, 0.8977], ["O", 0.2871, 0.4877, 0.9137], ["O", 0.1468, 0.8335, 0.6611], ["P", 0.8109, 0.1249, 0.7895], ["O", 0.9908, 0.8826, 0.8176], ["Be", 0.47, 0.3893, 0.7336], ["O", 0.125, 0.1606, 0.784], ["Be", 0.5656, 0.5742, 0.7928], ["Be", 0.7572, 0.7368, 0.9449], ["P", 0.7384, 0.7665, 0.6813], ["O", 0.2638, 0.8945, 0.7619], ["O", 0.7203, 0.2233, 0.708], ["Be", 0.6347, 0.3361, 0.9224], ["Be", 0.1558, 0.7935, 0.6928], ["O", 0.317, 0.1841, 0.9644], ["Be", 0.8667, 0.8767, 0.8949], ["O", 0.4758, 0.4634, 0.6607], ["O", 0.7751, 0.6478, 0.7394], ["Be", 0.7372, 0.8342, 0.7822], ["O", 0.3553, 0.6743, 0.964], ["Be", 0.0084, 0.9961, 0.789], ["O", 0.5162, 0.0847, 0.8568], ["Be", 0.319, 0.5187, 0.9479], ["Be", 0.3843, 0.7431, 0.7969], ["Be", 0.6873, 0.1952, 0.6736], ["O", 0.9633, 0.2699, 0.7869], ["O", 0.2769, 0.6454, 0.8672], ["O", 0.2642, 0.0074, 0.8381], ["O", 0.0327, 0.6979, 0.9158], ["Be", 0.5897, 0.1392, 0.9465], ["O", 0.5076, 0.9893, 0.9634], ["Be", 0.9026, 0.7457, 0.7929], ["Be", 0.4248, 0.3382, 0.9479], ["O", 0.7337, 0.7023, 0.7971], ["Be", 0.3868, 0.762, 0.8895], ["O", 0.8575, 0.1631, 0.9634], ["O", 0.3189, 0.0569, 0.8945], ["O", 0.4353, 0.612, 0.802], ["O", 0.6343, 0.289, 0.9635], ["Be", 0.1065, 0.8764, 0.8416], ["O", 0.2095, 0.4134, 0.7618], ["O", 0.9703, 0.4723, 0.9605], ["O", 0.3315, 0.2986, 0.7074], ["O", 0.5307, 0.0308, 0.663], ["O", 0.747, 0.722, 0.9105], ["O", 0.0104, 0.3577, 0.712], ["O", 0.3981, 0.0894, 0.7066], ["Be", 0.1842, 0.7833, 0.9279], ["O", 0.9888, 0.8643, 0.8749], ["O", 0.9929, 0.8882, 0.7619], ["O", 0.205, 0.2095, 0.9156], ["O", 0.7303, 0.1337, 0.8166], ["Be", 0.2805, 0.7636, 0.7428], ["O", 0.5032, 0.5355, 0.7542], ["O", 0.5967, 0.4178, 0.7104], ["O", 0.164, 0.3696, 0.9641], ["O", 0.9973, 0.29, 0.9138], ["Be", 0.5749, 0.4049, 0.6766], ["Be", 0.6692, 0.0973, 0.7286], ["O", 0.4884, 0.336, 0.9183], ["O", 0.4585, 0.4839, 0.9638], ["Be", 0.3495, 0.225, 0.9008], ["Be", 0.031, 0.7463, 0.8832], ["O", 0.395, 0.7289, 0.7584], ["Be", 0.1919, 0.6746, 0.8431], ["P", 0.5332, 0.3033, 0.788], ["O", 0.749, 0.0893, 0.8788], ["Be", 0.3316, 0.5024, 0.8263], ["Be", 0.0134, 0.9898, 0.6883], ["O", 0.2167, 0.664, 0.8083], ["O", 0.0127, 0.4924, 0.6614], ["Be", 0.314, 0.5322, 0.8799], ["Be", 0.1064, 0.6369, 0.7839], ["O", 0.6971, 0.8512, 0.6591], ["Be", 0.8673, 0.0154, 0.9488], ["O", 0.1485, 0.0402, 0.708]]}, "structure_after_r2scan": {"lattice_angstrom": [[9.228, 5.328, 0.0], [-9.228, 5.328, 0.0], [0.0, 0.0, 43.984]], "sites_fractional": [["Si", 0.0032, 0.5005, 0.6249], ["Si", 0.1617, 0.8307, 0.6243], ["Si", 0.9989, 0.0047, 0.6217], ["Si", 0.1649, 0.3344, 0.623], ["Si", 0.336, 0.6691, 0.6228], ["Si", 0.3277, 0.1625, 0.6224], ["Si", 0.4899, 0.4916, 0.6231], ["Si", 0.6685, 0.8366, 0.6211], ["Si", 0.5029, 0.0025, 0.625], ["Si", 0.663, 0.3317, 0.622], ["Si", 0.8267, 0.6682, 0.623], ["Si", 0.8346, 0.173, 0.6224], ["C", 0.1666, 0.6678, 0.6094], ["C", 0.332, 0.9977, 0.6103], ["C", 0.1669, 0.1689, 0.6081], ["C", 0.331, 0.4996, 0.6085], ["C", 0.5023, 0.8374, 0.609], ["C", 0.4959, 0.3298, 0.6083], ["C", 0.6598, 0.6635, 0.609], ["C", 0.8323, 0.0038, 0.608], ["C", 0.6653, 0.1673, 0.6084], ["C", 0.833, 0.5025, 0.6108], ["C", 0.9957, 0.8331, 0.6094], ["C", 0.0009, 0.3353, 0.608], ["Si", 0.1664, 0.6665, 0.5664], ["Si", 0.3335, 0.9993, 0.5665], ["Si", 0.1669, 0.1675, 0.5656], ["Si", 0.3327, 0.4996, 0.5659], ["Si", 0.5006, 0.8347, 0.566], ["Si", 0.4988, 0.3323, 0.5656], ["Si", 0.6649, 0.6656, 0.5658], ["Si", 0.8331, 0.0012, 0.5655], ["Si", 0.666, 0.1662, 0.5658], ["Si", 0.834, 0.5009, 0.5666], ["Si", 0.999, 0.8327, 0.5661], ["Si", 0.0006, 0.3339, 0.5658], ["C", 0.1667, 0.5, 0.5516], ["C", 0.3333, 0.8333, 0.5516], ["C", 0.1667, 1.0, 0.5516], ["C", 0.3333, 0.3333, 0.5516], ["C", 0.5, 0.6667, 0.5516], ["C", 0.5, 0.1667, 0.5516], ["C", 0.6667, 0.5, 0.5516], ["C", 0.8333, 0.8333, 0.5516], ["C", 0.6667, 1.0, 0.5516], ["C", 0.8333, 0.3333, 0.5516], ["C", 0.0, 0.6667, 0.5516], ["C", 0.0, 0.1667, 0.5516], ["Si", 0.1667, 0.5, 0.5086], ["Si", 0.3333, 0.8333, 0.5086], ["Si", 0.1667, 1.0, 0.5086], ["Si", 0.3333, 0.3333, 0.5086], ["Si", 0.5, 0.6667, 0.5086], ["Si", 0.5, 0.1667, 0.5086], ["Si", 0.6667, 0.5, 0.5086], ["Si", 0.8333, 0.8333, 0.5086], ["Si", 0.6667, 1.0, 0.5086], ["Si", 0.8333, 0.3333, 0.5086], ["Si", 0.0, 0.6667, 0.5086], ["Si", 0.0, 0.1667, 0.5086], ["C", 0.1667, 0.6667, 0.4942], ["C", 0.3333, 0.0, 0.4942], ["C", 0.1667, 0.1667, 0.4942], ["C", 0.3333, 0.5, 0.4942], ["C", 0.5, 0.8333, 0.4942], ["C", 0.5, 0.3333, 0.4942], ["C", 0.6667, 0.6667, 0.4942], ["C", 0.8333, 0.0, 0.4942], ["C", 0.6667, 0.1667, 0.4942], ["C", 0.8333, 0.5, 0.4942], ["C", 0.0, 0.8333, 0.4942], ["C", 0.0, 0.3333, 0.4942], ["Si", 0.1667, 0.6667, 0.4513], ["Si", 0.3333, 0.0, 0.4513], ["Si", 0.1667, 0.1667, 0.4513], ["Si", 0.3333, 0.5, 0.4513], ["Si", 0.5, 0.8333, 0.4513], ["Si", 0.5, 0.3333, 0.4513], ["Si", 0.6667, 0.6667, 0.4513], ["Si", 0.8333, 0.0, 0.4513], ["Si", 0.6667, 0.1667, 0.4513], ["Si", 0.8333, 0.5, 0.4513], ["Si", 0.0, 0.8333, 0.4513], ["Si", 0.0, 0.3333, 0.4513], ["C", 1.0, 0.5, 0.4371], ["C", 0.1667, 0.8333, 0.4371], ["C", 0.0, 0.0, 0.4371], ["C", 0.1667, 0.3333, 0.4371], ["C", 0.3333, 0.6667, 0.4371], ["C", 0.3333, 0.1667, 0.4371], ["C", 0.5, 0.5, 0.4371], ["C", 0.6667, 0.8333, 0.4371], ["C", 0.5, 1.0, 0.4371], ["C", 0.6667, 0.3333, 0.4371], ["C", 0.8333, 0.6667, 0.4371], ["C", 0.8333, 0.1667, 0.4371], ["Si", 1.0, 0.5, 0.3941], ["Si", 0.1667, 0.8333, 0.3941], ["Si", 0.0, 0.0, 0.3941], ["Si", 0.1667, 0.3333, 0.3941], ["Si", 0.3333, 0.6667, 0.3941], ["Si", 0.3333, 0.1667, 0.3941], ["Si", 0.5, 0.5, 0.3941], ["Si", 0.6667, 0.8333, 0.3941], ["Si", 0.5, 1.0, 0.3941], ["Si", 0.6667, 0.3333, 0.3941], ["Si", 0.8333, 0.6667, 0.3941], ["Si", 0.8333, 0.1667, 0.3941], ["C", 0.1667, 0.6667, 0.3797], ["C", 0.3333, 0.0, 0.3797], ["C", 0.1667, 0.1667, 0.3797], ["C", 0.3333, 0.5, 0.3797], ["C", 0.5, 0.8333, 0.3797], ["C", 0.5, 0.3333, 0.3797], ["C", 0.6667, 0.6667, 0.3797], ["C", 0.8333, 0.0, 0.3797], ["C", 0.6667, 0.1667, 0.3797], ["C", 0.8333, 0.5, 0.3797], ["C", 0.0, 0.8333, 0.3797], ["C", 0.0, 0.3333, 0.3797], ["H", 0.1667, 0.6667, 0.3554], ["H", 0.3333, 0.0, 0.3554], ["H", 0.1667, 0.1667, 0.3554], ["H", 0.3333, 0.5, 0.3554], ["H", 0.5, 0.8333, 0.3554], ["H", 0.5, 0.3333, 0.3554], ["H", 0.6667, 0.6667, 0.3554], ["H", 0.8333, 0.0, 0.3554], ["H", 0.6667, 0.1667, 0.3554], ["H", 0.8333, 0.5, 0.3554], ["H", 0.0, 0.8333, 0.3554], ["H", 0.0, 0.3333, 0.3554], ["Si", 0.9951, 0.4946, 0.9976], ["Si", 0.172, 0.8316, 0.9981], ["Si", 0.0065, 0.003, 0.0011], ["Si", 0.166, 0.3384, 0.001], ["Si", 0.3375, 0.6661, 0.0011], ["Si", 0.3316, 0.1671, 0.0015], ["Si", 0.4947, 0.4975, 0.0007], ["Si", 0.6772, 0.8346, 0.9999], ["Si", 0.5032, 0.9972, 0.0011], ["Si", 0.6628, 0.3254, 0.9995], ["Si", 0.8333, 0.6638, 0.9994], ["Si", 0.838, 0.1642, 0.0006], ["C", 0.1658, 0.6625, 0.0128], ["C", 0.3357, 0.0002, 0.0137], ["C", 0.168, 0.1704, 0.0153], ["C", 0.333, 0.5002, 0.0157], ["C", 0.5055, 0.8326, 0.0142], ["C", 0.5006, 0.3329, 0.0142], ["C", 0.6657, 0.6637, 0.0138], ["C", 0.838, 0.9998, 0.0152], ["C", 0.6695, 0.1637, 0.0143], ["C", 0.8311, 0.496, 0.0129], ["C", 0.0036, 0.8325, 0.013], ["C", 0.9986, 0.3335, 0.0146], ["Si", 0.1656, 0.6652, 0.0565], ["Si", 0.3334, 0.9999, 0.057], ["Si", 0.1666, 0.1676, 0.0577], ["Si", 0.333, 0.5, 0.0579], ["Si", 0.5014, 0.8332, 0.0573], ["Si", 0.5004, 0.3336, 0.0573], ["Si", 0.6661, 0.666, 0.057], ["Si", 0.834, 1.0, 0.0576], ["Si", 0.6674, 0.1662, 0.0573], ["Si", 0.833, 0.499, 0.0566], ["Si", 0.0009, 0.8331, 0.0566], ["Si", 0.9996, 0.3337, 0.0573], ["C", 0.1667, 0.5, 0.0714], ["C", 0.3333, 0.8333, 0.0714], ["C", 0.1667, 1.0, 0.0714], ["C", 0.3333, 0.3333, 0.0714], ["C", 0.5, 0.6667, 0.0714], ["C", 0.5, 0.1667, 0.0714], ["C", 0.6667, 0.5, 0.0714], ["C", 0.8333, 0.8333, 0.0714], ["C", 0.6667, 1.0, 0.0714], ["C", 0.8333, 0.3333, 0.0714], ["C", 0.0, 0.6667, 0.0714], ["C", 0.0, 0.1667, 0.0714], ["Si", 0.1667, 0.5, 0.1145], ["Si", 0.3333, 0.8333, 0.1145], ["Si", 0.1667, 1.0, 0.1145], ["Si", 0.3333, 0.3333, 0.1145], ["Si", 0.5, 0.6667, 0.1145], ["Si", 0.5, 0.1667, 0.1145], ["Si", 0.6667, 0.5, 0.1145], ["Si", 0.8333, 0.8333, 0.1145], ["Si", 0.6667, 1.0, 0.1145], ["Si", 0.8333, 0.3333, 0.1145], ["Si", 0.0, 0.6667, 0.1145], ["Si", 0.0, 0.1667, 0.1145], ["C", 0.1667, 0.6667, 0.1288], ["C", 0.3333, 0.0, 0.1288], ["C", 0.1667, 0.1667, 0.1288], ["C", 0.3333, 0.5, 0.1288], ["C", 0.5, 0.8333, 0.1288], ["C", 0.5, 0.3333, 0.1288], ["C", 0.6667, 0.6667, 0.1288], ["C", 0.8333, 0.0, 0.1288], ["C", 0.6667, 0.1667, 0.1288], ["C", 0.8333, 0.5, 0.1288], ["C", 0.0, 0.8333, 0.1288], ["C", 0.0, 0.3333, 0.1288], ["Si", 0.1667, 0.6667, 0.1717], ["Si", 0.3333, 0.0, 0.1717], ["Si", 0.1667, 0.1667, 0.1717], ["Si", 0.3333, 0.5, 0.1717], ["Si", 0.5, 0.8333, 0.1717], ["Si", 0.5, 0.3333, 0.1717], ["Si", 0.6667, 0.6667, 0.1717], ["Si", 0.8333, 0.0, 0.1717], ["Si", 0.6667, 0.1667, 0.1717], ["Si", 0.8333, 0.5, 0.1717], ["Si", 0.0, 0.8333, 0.1717], ["Si", 0.0, 0.3333, 0.1717], ["C", 1.0, 0.5, 0.1859], ["C", 0.1667, 0.8333, 0.1859], ["C", 0.0, 0.0, 0.1859], ["C", 0.1667, 0.3333, 0.1859], ["C", 0.3333, 0.6667, 0.1859], ["C", 0.3333, 0.1667, 0.1859], ["C", 0.5, 0.5, 0.1859], ["C", 0.6667, 0.8333, 0.1859], ["C", 0.5, 1.0, 0.1859], ["C", 0.6667, 0.3333, 0.1859], ["C", 0.8333, 0.6667, 0.1859], ["C", 0.8333, 0.1667, 0.1859], ["Si", 1.0, 0.5, 0.229], ["Si", 0.1667, 0.8333, 0.229], ["Si", 0.0, 0.0, 0.229], ["Si", 0.1667, 0.3333, 0.229], ["Si", 0.3333, 0.6667, 0.229], ["Si", 0.3333, 0.1667, 0.229], ["Si", 0.5, 0.5, 0.229], ["Si", 0.6667, 0.8333, 0.229], ["Si", 0.5, 1.0, 0.229], ["Si", 0.6667, 0.3333, 0.229], ["Si", 0.8333, 0.6667, 0.229], ["Si", 0.8333, 0.1667, 0.229], ["C", 0.1667, 0.6667, 0.2433], ["C", 0.3333, 0.0, 0.2433], ["C", 0.1667, 0.1667, 0.2433], ["C", 0.3333, 0.5, 0.2433], ["C", 0.5, 0.8333, 0.2433], ["C", 0.5, 0.3333, 0.2433], ["C", 0.6667, 0.6667, 0.2433], ["C", 0.8333, 0.0, 0.2433], ["C", 0.6667, 0.1667, 0.2433], ["C", 0.8333, 0.5, 0.2433], ["C", 0.0, 0.8333, 0.2433], ["C", 0.0, 0.3333, 0.2433], ["H", 0.1667, 0.6667, 0.2676], ["H", 0.3333, 0.0, 0.2676], ["H", 0.1667, 0.1667, 0.2676], ["H", 0.3333, 0.5, 0.2676], ["H", 0.5, 0.8333, 0.2676], ["H", 0.5, 0.3333, 0.2676], ["H", 0.6667, 0.6667, 0.2676], ["H", 0.8333, 0.0, 0.2676], ["H", 0.6667, 0.1667, 0.2676], ["H", 0.8333, 0.5, 0.2676], ["H", 0.0, 0.8333, 0.2676], ["H", 0.0, 0.3333, 0.2676], ["Be", 0.4061, 0.827, 0.9478], ["O", 0.3102, 0.153, 0.6604], ["O", 0.479, 0.1303, 0.7992], ["Be", 0.989, 0.3234, 0.9475], ["O", 0.3602, 0.6788, 0.6583], ["Be", 0.9043, 0.7776, 0.7312], ["O", 0.7705, 0.8506, 0.8613], ["O", 0.8654, 0.8572, 0.7026], ["O", 0.1849, 0.348, 0.8169], ["O", 0.0422, 0.751, 0.72], ["Be", 0.6312, 0.6529, 0.7368], ["Be", 0.3764, 0.9609, 0.7859], ["Be", 0.1491, 0.4485, 0.7285], ["O", 0.4358, 0.2544, 0.7581], ["O", 0.0972, 0.7248, 0.8521], ["O", 0.1605, 0.3396, 0.6607], ["O", 0.2854, 0.5155, 0.7067], ["O", 0.341, 0.8115, 0.9168], ["Be", 0.4401, 0.9524, 0.6963], ["O", 0.6071, 0.6692, 0.7008], ["Be", 0.9199, 0.5545, 0.9325], ["O", 0.9483, 0.6112, 0.7859], ["O", 0.5113, 0.392, 0.8079], ["O", 0.7229, 0.8491, 0.9629], ["O", 0.8375, 0.2019, 0.6591], ["O", 0.6893, 0.3532, 0.78], ["O", 0.4539, 0.8946, 0.8042], ["Be", 0.378, 0.5536, 0.7646], ["O", 0.9982, 0.0201, 0.6575], ["O", 0.8262, 0.6608, 0.9627], ["Be", 0.3111, 0.6525, 0.69], ["Be", 0.0078, 0.5998, 0.7322], ["O", 0.8413, 0.9806, 0.7932], ["P", 0.297, 0.134, 0.6954], ["Be", 0.6394, 0.7011, 0.8787], ["O", 0.8797, 0.9997, 0.9142], ["Be", 0.8992, 0.8498, 0.8473], ["O", 0.5403, 0.9366, 0.7209], ["O", 0.1985, 0.8346, 0.962], ["Be", 0.0097, 0.3454, 0.6744], ["O", 0.127, 0.5886, 0.7483], ["Be", 0.1677, 0.1223, 0.9459], ["O", 0.3738, 0.4632, 0.8568], ["O", 0.6599, 0.8018, 0.7523], ["O", 0.4205, 0.2503, 0.8624], ["Be", 0.1622, 0.3199, 0.9139], ["Be", 0.1258, 0.8738, 0.7475], ["O", 0.6233, 0.1779, 0.9139], ["Be", 0.5363, 0.8239, 0.7427], ["O", 0.8578, 0.4614, 0.7335], ["Be", 0.3032, 0.4092, 0.6835], ["O", 0.7935, 0.6709, 0.6621], ["P", 0.375, 0.0884, 0.8623], ["Be", 0.6357, 0.1225, 0.8835], ["O", 0.6329, 0.5509, 0.8697], ["Be", 0.8834, 0.1361, 0.9005], ["O", 0.5464, 0.7838, 0.8854], ["O", 0.7408, 0.101, 0.7589], ["Be", 0.4929, 0.4223, 0.8567], ["O", 0.0194, 0.0273, 0.9635], ["P", 0.1256, 0.2831, 0.7865], ["Be", 0.5536, 0.0465, 0.8195], ["O", 0.7756, 0.4748, 0.9146], ["Be", 0.685, 0.9209, 0.8739], ["O", 0.2867, 0.7765, 0.705], ["Be", 0.7352, 0.4933, 0.7228], ["Be", 0.8248, 0.4831, 0.7691], ["O", 0.646, 0.3187, 0.6593], ["Be", 0.8598, 0.3275, 0.7182], ["Be", 0.7156, 0.5615, 0.8989], ["O", 0.291, 0.4813, 0.9135], ["O", 0.1469, 0.8287, 0.6607], ["P", 0.8083, 0.1074, 0.7889], ["O", 0.9884, 0.8673, 0.8177], ["Be", 0.4626, 0.372, 0.7329], ["O", 0.1187, 0.14, 0.7814], ["Be", 0.5617, 0.5547, 0.7919], ["Be", 0.7536, 0.7335, 0.9457], ["P", 0.7347, 0.757, 0.681], ["O", 0.2582, 0.8768, 0.7617], ["O", 0.7145, 0.2083, 0.7077], ["Be", 0.6379, 0.3302, 0.9229], ["Be", 0.1536, 0.7837, 0.692], ["O", 0.3174, 0.1813, 0.9642], ["Be", 0.8689, 0.8693, 0.8956], ["O", 0.4704, 0.4544, 0.6603], ["O", 0.7701, 0.6327, 0.7383], ["Be", 0.731, 0.8155, 0.7819], ["O", 0.3601, 0.6717, 0.9636], ["Be", 0.0029, 0.9778, 0.7882], ["O", 0.5151, 0.0742, 0.8565], ["Be", 0.3211, 0.513, 0.9479], ["Be", 0.3788, 0.7247, 0.7963], ["Be", 0.6834, 0.1853, 0.6731], ["O", 0.9614, 0.2522, 0.7875], ["O", 0.2806, 0.6411, 0.8673], ["O", 0.264, 0.0021, 0.838], ["O", 0.0435, 0.6839, 0.9146], ["Be", 0.5942, 0.1355, 0.9465], ["O", 0.5109, 0.985, 0.9631], ["Be", 0.8963, 0.7254, 0.7931], ["Be", 0.4295, 0.3345, 0.9483], ["O", 0.7289, 0.6837, 0.7965], ["Be", 0.3898, 0.757, 0.8895], ["O", 0.8589, 0.1607, 0.9631], ["O", 0.3191, 0.0472, 0.8945], ["O", 0.431, 0.5939, 0.8012], ["O", 0.6345, 0.285, 0.9631], ["Be", 0.1098, 0.8663, 0.8399], ["O", 0.2038, 0.396, 0.7611], ["O", 0.9726, 0.4685, 0.9597], ["O", 0.326, 0.2853, 0.7068], ["O", 0.5288, 0.0225, 0.6626], ["O", 0.7459, 0.7161, 0.9112], ["O", 0.0058, 0.3441, 0.7113], ["O", 0.3919, 0.0755, 0.7059], ["Be", 0.1903, 0.7804, 0.9292], ["O", 0.9875, 0.8512, 0.8759], ["O", 0.9865, 0.8681, 0.7618], ["O", 0.2047, 0.2002, 0.9153], ["O", 0.7245, 0.1154, 0.8155], ["Be", 0.2749, 0.7475, 0.7424], ["O", 0.4978, 0.5183, 0.7532], ["O", 0.5905, 0.4036, 0.7098], ["O", 0.1637, 0.3667, 0.9638], ["O", 0.0013, 0.2853, 0.9135], ["Be", 0.5671, 0.3928, 0.676], ["Be", 0.6646, 0.0823, 0.7283], ["O", 0.4901, 0.3289, 0.9184], ["O", 0.4591, 0.4801, 0.9635], ["Be", 0.3499, 0.2134, 0.9018], ["Be", 0.0382, 0.7387, 0.8828], ["O", 0.389, 0.7119, 0.7578], ["Be", 0.1928, 0.6631, 0.8424], ["P", 0.527, 0.285, 0.7862], ["O", 0.7521, 0.0846, 0.8783], ["Be", 0.3317, 0.4804, 0.8251], ["Be", 0.0077, 0.9805, 0.6882], ["O", 0.2108, 0.6435, 0.8078], ["O", 0.0131, 0.4884, 0.6614], ["Be", 0.316, 0.5266, 0.8797], ["Be", 0.0986, 0.617, 0.7837], ["O", 0.6956, 0.8443, 0.6592], ["Be", 0.8664, 0.0113, 0.949], ["O", 0.1432, 0.0276, 0.7072]]}, "definitions": "The barrier for holes is the channel's valence edge less the insulator's, and that for electrons is the insulator's conduction edge less the channel's. By our own rule, the glass's valence edge passes over one filled level for every 20 anions, which in oxides usually puts it 0.2 to 0.7 eV under the highest, and with nitrogen can put it further. Its conduction edge passes over up to as many empty levels that are spread over fewer than ten atoms.", "run_times": ["r²SCAN and HSE06 on the channel's crystal (8 atoms): 8 s on 16 vCPUs (Intel Xeon).", "melt, quench and vibrations of the glass with PET-MAD, 6 runs (139 atoms): 3,218 to 3,987 s each on 4 vCPUs (AMD EPYC).", "r²SCAN relaxation of the glass in the DFT code, 6 runs (139 atoms): 128 to 317 s each on 16 vCPUs (Intel Xeon).", "levels of the glass in the DFT code, once with HSE06 and twice with dielectric-dependent PBE0, 6 runs (139 atoms): 158 to 400 s each on 16 vCPUs (AMD EPYC, Intel Xeon).", "melt and quench of the insulator on the channel with PET-MAD, 10 runs (313 atoms): 1,181 to 5,265 s each on 16 vCPUs (AMD EPYC, Intel Xeon).", "r²SCAN relaxation of the stack in the DFT code, 10 runs (409 atoms): 209 to 501 s each on 16 vCPUs (Intel Xeon)."]}